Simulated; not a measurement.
{"series": "On β-ZrF₄(100), one Zr atom takes one tfac after another", "what_changes": "their number", "about": "These values are gathered from the members' own records, and the series may have further members that aren't given here. A pair of members is compared in the methods that have both. The methods disagree on it if two put it in opposite orders, each by more than any stated margin, and it's otherwise too close to tell if one is within that margin. Signs are counted likewise. A percentage is null where the mean size is within the margin. Agreement between methods doesn't show that they're right.", "quantities": [{"quantity": "the energy to take up the last ligand from its acid, in eV", "methods_and_checks": ["A model of a step in thermal atomic layer etching. Materials and reagents are varied systematically, so this pair needn't be a known or workable etch. Each value is the energy of its equation's right side less the left, so a large positive one is a very unfavourable step. What isn't in square brackets is a gas. Each gas is the one written molecule, though some would condense or form dimers, as those of Al and Ga do strongly. Plane-wave PAW DFT, with no zero-point terms. Learned potentials proposed the structures, r²SCAN+rVV10 converged them, and any other method is a single point on those. RPBE has no dispersion term, so can put a state that dispersion binds, as it does a large adsorbed molecule, far too high. This sort missed our check against the temperatures at which chlorosilanes and TiCl₄ begin to etch fluoride powders, which tests only an order. Over 17 cases, the energy of an atom's whole removal from one flat face in r²SCAN+rVV10 put 28 of 38 like pairs (74%) in the measured order, where the mark was 75% and chance gives 50%. Those cases rest on seven slabs, and no other ligand or sort of surface was tested. With two or more ligands on the atom, one search alone can miss a far lower form. "], "members": [{"member": "1", "note": "[surface] + Htfac → [Zr with 1 tfac] + HF. tfac is trifluoroacetylacetonate.", "r²SCAN+rVV10": -0.85, "HSE06-D3(BJ)": -0.84, "rev-vdW-DF2": -0.61, "RPBE": 0.28, "ωB97M-V": -0.95}, {"member": "2", "note": "[Zr with 1 tfac] + Htfac → [Zr with 2 tfac] + HF. tfac is trifluoroacetylacetonate.", "r²SCAN+rVV10": -0.28, "HSE06-D3(BJ)": -0.14, "rev-vdW-DF2": 0.04, "ωB97M-V": -0.38}, {"member": "3", "note": "[Zr with 2 tfac] + Htfac → [Zr with 3 tfac] + HF. tfac is trifluoroacetylacetonate. By a learned potential, the surface with 3 tfac on its Zr atom and 3 F fewer is metastable by about 0.6 eV. Its own record lists a doubt.", "r²SCAN+rVV10": 0.18, "HSE06-D3(BJ)": 0.39, "rev-vdW-DF2": 0.5, "RPBE": 2.06, "ωB97M-V": 0.11}, {"member": "4", "note": "[Zr with 3 tfac] + Htfac → [Zr with 4 tfac] + HF. With 4 tfac, the Zr atom has moved 2.8 Å from its site, and is already partly removed. tfac is trifluoroacetylacetonate. By a learned potential, the surface with 4 tfac on its Zr atom and 4 F fewer is metastable by about 1.1 eV. Its own record lists a doubt.", "r²SCAN+rVV10": 0.69, "HSE06-D3(BJ)": 0.89, "rev-vdW-DF2": 0.6, "RPBE": 1.63, "ωB97M-V": 0.47}]}, {"quantity": "the energy for the atom to leave with its ligands, in eV", "methods_and_checks": ["A model of a step in thermal atomic layer etching. Materials and reagents are varied systematically, so this pair needn't be a known or workable etch. Each value is the energy of its equation's right side less the left, so a large positive one is a very unfavourable step. What isn't in square brackets is a gas. Each gas is the one written molecule, though some would condense or form dimers, as those of Al and Ga do strongly. Plane-wave PAW DFT, with no zero-point terms. Learned potentials proposed the structures, r²SCAN+rVV10 converged them, and any other method is a single point on those. RPBE has no dispersion term, so can put a state that dispersion binds, as it does a large adsorbed molecule, far too high. This sort missed our check against the temperatures at which chlorosilanes and TiCl₄ begin to etch fluoride powders, which tests only an order. Over 17 cases, the energy of an atom's whole removal from one flat face in r²SCAN+rVV10 put 28 of 38 like pairs (74%) in the measured order, where the mark was 75% and chance gives 50%. Those cases rest on seven slabs, and no other ligand or sort of surface was tested. With two or more ligands on the atom, one search alone can miss a far lower form. "], "members": [{"member": "1", "note": "[Zr with 1 tfac] → [vacancy] + ZrF₃(tfac).", "r²SCAN+rVV10": 4.18, "HSE06-D3(BJ)": 3.81, "rev-vdW-DF2": 3.17, "RPBE": 0.58, "ωB97M-V": 4.24}, {"member": "2", "note": "[Zr with 2 tfac] → [vacancy] + ZrF₂(tfac)₂.", "r²SCAN+rVV10": 4.16, "HSE06-D3(BJ)": 3.71, "rev-vdW-DF2": 2.93, "ωB97M-V": 4.24}, {"member": "3", "note": "[Zr with 3 tfac] → [vacancy] + ZrF(tfac)₃. By a learned potential, the surface with 3 tfac on its Zr atom and 3 F fewer is metastable by about 0.6 eV. Its own record lists a doubt.", "r²SCAN+rVV10": 4.06, "HSE06-D3(BJ)": 3.43, "rev-vdW-DF2": 2.61, "RPBE": -2.14, "ωB97M-V": 4.15}, {"member": "4", "note": "[Zr with 4 tfac] → [vacancy] + Zr(tfac)₄. With 4 tfac, the Zr atom has moved 2.8 Å from its site, and is already partly removed. By a learned potential, the surface with 4 tfac on its Zr atom and 4 F fewer is metastable by about 1.1 eV. Its own record lists a doubt.", "r²SCAN+rVV10": 3.42, "HSE06-D3(BJ)": 2.66, "rev-vdW-DF2": 2.16, "RPBE": -3.05, "ωB97M-V": 3.62}]}, {"quantity": "the energy of the whole removal from this site, in eV", "methods_and_checks": ["A model of a step in thermal atomic layer etching. Materials and reagents are varied systematically, so this pair needn't be a known or workable etch. Each value is the energy of its equation's right side less the left, so a large positive one is a very unfavourable step. What isn't in square brackets is a gas. Each gas is the one written molecule, though some would condense or form dimers, as those of Al and Ga do strongly. Plane-wave PAW DFT, with no zero-point terms. Learned potentials proposed the structures, r²SCAN+rVV10 converged them, and any other method is a single point on those. RPBE has no dispersion term, so can put a state that dispersion binds, as it does a large adsorbed molecule, far too high. This sort missed our check against the temperatures at which chlorosilanes and TiCl₄ begin to etch fluoride powders, which tests only an order. Over 17 cases, the energy of an atom's whole removal from one flat face in r²SCAN+rVV10 put 28 of 38 like pairs (74%) in the measured order, where the mark was 75% and chance gives 50%. Those cases rest on seven slabs, and no other ligand or sort of surface was tested. With two or more ligands on the atom, one search alone can miss a far lower form. "], "members": [{"member": "1", "note": "[surface] + Htfac → [vacancy] + ZrF₃(tfac) + HF.", "r²SCAN+rVV10": 3.33, "HSE06-D3(BJ)": 2.97, "rev-vdW-DF2": 2.55, "RPBE": 0.86, "ωB97M-V": 3.29}, {"member": "2", "note": "[surface] + 2 Htfac → [vacancy] + ZrF₂(tfac)₂ + 2 HF.", "r²SCAN+rVV10": 3.03, "HSE06-D3(BJ)": 2.73, "rev-vdW-DF2": 2.36, "RPBE": 1.09, "ωB97M-V": 2.92}, {"member": "3", "note": "[surface] + 3 Htfac → [vacancy] + ZrF(tfac)₃ + 3 HF. Its own record lists a doubt.", "r²SCAN+rVV10": 3.12, "HSE06-D3(BJ)": 2.85, "rev-vdW-DF2": 2.54, "RPBE": 1.68, "ωB97M-V": 2.93}, {"member": "4", "note": "[surface] + 4 Htfac → [vacancy] + Zr(tfac)₄ + 4 HF. Its own record lists a doubt.", "r²SCAN+rVV10": 3.17, "HSE06-D3(BJ)": 2.97, "rev-vdW-DF2": 2.69, "RPBE": 2.39, "ωB97M-V": 2.87}], "agreement": {"margin": 0.03, "all methods but RPBE": {"on_each_member's_sign": {"agree": 4, "disagree": 0}, "on_each_pair's_order": {"agree": 1, "disagree": 3, "too_close_to_tell": 2}}, "all methods": {"on_each_member's_sign": {"agree": 4, "disagree": 0}, "on_each_pair's_order": {"agree": 0, "disagree": 5, "too_close_to_tell": 1}}, "HSE06-D3(BJ) against r²SCAN+rVV10": {"on_each_member's_sign": {"agree": 4, "disagree": 0}, "on_each_pair's_order": {"agree": 5, "disagree": 0, "too_close_to_tell": 1}, "mean_difference": -0.282, "mean_absolute_difference_as_percent_of_the_mean_size": 8.9, "mean_absolute_difference_in_changes_between_members_as_percent_of_their_mean_size": 53.7}, "rev-vdW-DF2 against r²SCAN+rVV10": {"on_each_member's_sign": {"agree": 4, "disagree": 0}, "on_each_pair's_order": {"agree": 4, "disagree": 1, "too_close_to_tell": 1}, "mean_difference": -0.628, "mean_absolute_difference_as_percent_of_the_mean_size": 19.8, "mean_absolute_difference_in_changes_between_members_as_percent_of_their_mean_size": 104.2}, "ωB97M-V against r²SCAN+rVV10": {"on_each_member's_sign": {"agree": 4, "disagree": 0}, "on_each_pair's_order": {"agree": 3, "disagree": 2, "too_close_to_tell": 1}, "mean_difference": -0.16, "mean_absolute_difference_as_percent_of_the_mean_size": 5.1, "mean_absolute_difference_in_changes_between_members_as_percent_of_their_mean_size": 90.5}, "RPBE against r²SCAN+rVV10": {"on_each_member's_sign": {"agree": 4, "disagree": 0}, "on_each_pair's_order": {"agree": 3, "disagree": 3}, "mean_difference": -1.66, "mean_absolute_difference_as_percent_of_the_mean_size": 52.4, "mean_absolute_difference_in_changes_between_members_as_percent_of_their_mean_size": 586.3}}}, {"quantity": "the energy of the whole removal from the bulk crystal, in eV", "methods_and_checks": ["A model of a step in thermal atomic layer etching. Materials and reagents are varied systematically, so this pair needn't be a known or workable etch. Each value is the energy of its equation's right side less the left, so a large positive one is a very unfavourable step. What isn't in square brackets is a gas. Each gas is the one written molecule, though some would condense or form dimers, as those of Al and Ga do strongly. Plane-wave PAW DFT, with no zero-point terms. Learned potentials proposed the structures, r²SCAN+rVV10 converged them, and any other method is a single point on those. RPBE has no dispersion term, so can put a state that dispersion binds, as it does a large adsorbed molecule, far too high. This sort missed our check against the temperatures at which chlorosilanes and TiCl₄ begin to etch fluoride powders, which tests only an order. Over 17 cases, the energy of an atom's whole removal from one flat face in r²SCAN+rVV10 put 28 of 38 like pairs (74%) in the measured order, where the mark was 75% and chance gives 50%. Those cases rest on seven slabs, and no other ligand or sort of surface was tested. With two or more ligands on the atom, one search alone can miss a far lower form. "], "members": [{"member": "1", "note": "[Zr's share of the crystal] + Htfac → ZrF₃(tfac) + HF.", "r²SCAN+rVV10": 2.47, "HSE06-D3(BJ)": 2.16, "rev-vdW-DF2": 1.88, "RPBE": 0.59, "ωB97M-V": 2.42}, {"member": "2", "note": "[Zr's share of the crystal] + 2 Htfac → ZrF₂(tfac)₂ + 2 HF.", "r²SCAN+rVV10": 2.18, "HSE06-D3(BJ)": 1.92, "rev-vdW-DF2": 1.68, "RPBE": 0.81, "ωB97M-V": 2.04}, {"member": "3", "note": "[Zr's share of the crystal] + 3 Htfac → ZrF(tfac)₃ + 3 HF. Its own record lists a doubt.", "r²SCAN+rVV10": 2.26, "HSE06-D3(BJ)": 2.04, "rev-vdW-DF2": 1.87, "RPBE": 1.4, "ωB97M-V": 2.06}, {"member": "4", "note": "[Zr's share of the crystal] + 4 Htfac → Zr(tfac)₄ + 4 HF. Its own record lists a doubt.", "r²SCAN+rVV10": 2.31, "HSE06-D3(BJ)": 2.16, "rev-vdW-DF2": 2.02, "RPBE": 2.12, "ωB97M-V": 2.0}], "agreement": {"margin": 0.03, "all methods but RPBE": {"on_each_member's_sign": {"agree": 4, "disagree": 0}, "on_each_pair's_order": {"agree": 1, "disagree": 3, "too_close_to_tell": 2}}, "all methods": {"on_each_member's_sign": {"agree": 4, "disagree": 0}, "on_each_pair's_order": {"agree": 0, "disagree": 5, "too_close_to_tell": 1}}, "HSE06-D3(BJ) against r²SCAN+rVV10": {"on_each_member's_sign": {"agree": 4, "disagree": 0}, "on_each_pair's_order": {"agree": 5, "disagree": 0, "too_close_to_tell": 1}, "mean_difference": -0.235, "mean_absolute_difference_as_percent_of_the_mean_size": 10.2, "mean_absolute_difference_in_changes_between_members_as_percent_of_their_mean_size": 56.5}, "rev-vdW-DF2 against r²SCAN+rVV10": {"on_each_member's_sign": {"agree": 4, "disagree": 0}, "on_each_pair's_order": {"agree": 4, "disagree": 1, "too_close_to_tell": 1}, "mean_difference": -0.443, "mean_absolute_difference_as_percent_of_the_mean_size": 19.2, "mean_absolute_difference_in_changes_between_members_as_percent_of_their_mean_size": 109.8}, "ωB97M-V against r²SCAN+rVV10": {"on_each_member's_sign": {"agree": 4, "disagree": 0}, "on_each_pair's_order": {"agree": 3, "disagree": 2, "too_close_to_tell": 1}, "mean_difference": -0.175, "mean_absolute_difference_as_percent_of_the_mean_size": 7.6, "mean_absolute_difference_in_changes_between_members_as_percent_of_their_mean_size": 91.3}, "RPBE against r²SCAN+rVV10": {"on_each_member's_sign": {"agree": 4, "disagree": 0}, "on_each_pair's_order": {"agree": 3, "disagree": 3}, "mean_difference": -1.08, "mean_absolute_difference_as_percent_of_the_mean_size": 46.6, "mean_absolute_difference_in_changes_between_members_as_percent_of_their_mean_size": 606.5}}}]}